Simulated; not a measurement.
{"formula": "NaZnAsSe3", "space_group": "P2_1/m", "property": "spin–orbit splittings at the band edges", "method": {"name": "r²SCAN with spin–orbit coupling", "program": "dft", "known_error": "In our tests on 11 semiconductors with no atom heavier than tellurium, r²SCAN's split-off energies were typically 5% under the measured ones (in Carrier and Wei, arXiv:cond-mat/0403409), while its gaps are usually too narrow, and its spin splittings have had only one test against measurement (Sakano et al., arXiv:1205.3005)."}, "notes": ["The bands, and so the gap, were made self-consistent with spin–orbit coupling, with no atom moved.", "The crystal has an inversion, which with time reversal keeps every level twofold, so no band's spins are split.", "Coordinates of k are in the reciprocal axes of the conventional cell.", "The remaining notes are on the crystal's structure and ground state.", "The gap in r²SCAN+rVV10 is typically 20 to 30% too narrow, by our tests."], "values": {"r²SCAN_gap_without_the_coupling_eV": 1.39, "r²SCAN_gap_with_the_coupling_eV": 1.36, "valence_top_at": "near k = (0, 0.16, 0.5)", "conduction_bottom_at": "zone-boundary point k = (0.5, 0, 0)", "valence_spin_splitting_meV": 0, "valence_spin_splitting_coefficient_α_eV_Å": 0, "conduction_spin_splitting_meV": 0, "conduction_spin_splitting_coefficient_α_eV_Å": 0}, "structure": {"cell": {"a": 8.356, "b": 3.906, "c": 9.071, "beta": 102.25}, "sites": [["Na", "2e", 0.1935, 0.25, 0.2378], ["Zn", "2e", 0.0912, 0.25, 0.605], ["As", "2e", 0.6645, 0.25, 0.1196], ["Se", "2e", 0.1188, 0.25, 0.8794], ["Se", "2e", 0.5686, 0.25, 0.8499], ["Se", "2e", 0.7851, 0.25, 0.4919]], "relaxed_in": "r²SCAN+rVV10", "starting_structure": "a calculated one from the Alexandria database"}, "ground_state": {"method": "r²SCAN+rVV10", "program": "dft", "energy_above_hull_meV_per_atom": 76, "magnetic_order": "none"}, "notes_on_the_results": {"notes": ["Without the coupling, neither edge is a threefold level that lies clear of the other bands, so no split-off energy is given."]}, "run_times": {"this_property": ["r²SCAN single point, 2 runs (12 atoms): 9 s (36 k-points) and 19 s (150 k-points) on 4 vCPUs (Intel Xeon).", "r²SCAN single point with band energies (12 atoms, 36 k-points, bands at 94 k-points): 15 s on 16 vCPUs (Intel Xeon).", "r²SCAN single point with band energies, 2 runs (12 atoms, 36 k-points): 12 s (bands at 15 k-points) and 16 s (bands at 32 k-points) on 4 vCPUs (Intel Xeon).", "r²SCAN+SOC single point with band energies (12 atoms, 36 k-points, with a search for the band edges over many further k-points): 15 s on 16 vCPUs (Intel Xeon).", "Together these used 12 vCPU-minutes."]}}